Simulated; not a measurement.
{"fragment": "Pt(CH3)3Cp", "formula": "PtC8H14", "covered_by": "N(CH3)2*, 6 in the cell, or 3.8 a nm²", "abbreviations": {"Cp": "cyclopentadienyl, C5H5"}, "face": "PtSi(011)", "about": "Part of a network of reactions for the thermal atomic layer deposition of PtSi on itself. The slab was cut from the crystal at rev-vdW-DF2's lattice (a = 5.657, b = 3.626, c = 5.967 Å), and is 8.2 Å thick, with its lowest 50% of atoms held and Si outermost. In rev-vdW-DF2 it had the lowest surface energy of 37 endings of 9 low-index faces that aren't polar, each in its smallest cell, at chemical potentials midway between those of the film's equilibria with its two neighbouring solids. In rev-vdW-DF2's tests of this slab with Cl, CO and an adatom, a finer k-mesh than the energies' moved an energy of adsorption by up to 0.02 eV (1.4%), and more held layers by 0.11 eV (9.7%), where the percentages are of those energies' mean size.", "method": "Plane-wave PAW DFT in our DFT code. rev-vdW-DF2 made the structures and vibrations, from starts that learned potentials proposed, and r²SCAN+rVV10, optB88-vdW and RPBE are single points on those structures. optB88-vdW is close kin to rev-vdW-DF2, so their agreement shows little. RPBE has no dispersion, so it binds large fragments too weakly, to the slab and to each other. A star marks what is adsorbed. Energies are electronic, with no zero-point energy unless they say so. PET-MAD ran with D3 dispersion. The slab is Pt48Si48, with its lowest 48 atoms held, in a cell of 1.58 nm² by 30 Å, with a dipole correction. Its k-mesh is 2×2 shifted for structures and 2×2 shifted for energies, which are extrapolated from a Gaussian smearing of 0.2 eV. Each energy had a search for lower electronic states. rev-vdW-DF2's also tested for a magnet, and the other methods have spin only where it found one. In a bond or a structure the slab's atoms are marked (s) and the layer's (l), and z is from the slab's highest atom under the layer alone. Atoms count as bonded within 1.22 times the sum of their covalent radii plus 0.1 Å, and hollows of different stacking aren't told apart. Wavenumbers are with the slab held still, so by the reduced mass the stretch of a bond to one of its atoms is too low, by up to about half where that atom is much the lighter. The layer is held still too, so the stretch of a heavy atom's bond to one of its light atoms can be several times too low. The layer's copies are spectators, and whatever the equation names is added to them. Every structure has that same count, which stay whole on the slab but are arranged anew, and its energy is taken against the layer alone, as its own search arranged it, which needn't be the lowest way. What is added can squeeze the spectators into the rest of a small cell, which can cost more than on a wide face at this coverage. Only a metal atom that is added, bare or in a complex, may bond to spectators, and not if one of its ligands is their like. Any other bond to one counts as another species, and so as another step. Whether such a layer would form, or last at a process's temperature, isn't tested here.", "the_layer_alone_in_rev-vdW-DF2": {"copies_by_their_bonds": {"N to 1 Si": 6}}, "known_errors": ["Against 9 binding energies of H, O and small molecules on Ru, Rh and Ir, derived from measurements, the mean absolute error was 0.33 eV (29% of the mean size) in rev-vdW-DF2, 0.49 (43%) in r²SCAN+rVV10, 0.33 (29%) in optB88-vdW and 0.29 (25%) in RPBE. In rev-vdW-DF2, all of them were too strong. RPBE's error is mostly that of NH₃ and two alkanes, which it binds too weakly or not at all. In rev-vdW-DF2, 7 differences between them of over 0.2 eV (0.61 on average) were 25% off, and 100% had the right sign. So rev-vdW-DF2 missed our pass mark (0.2 eV and 25%, with differences under 50% off and 85% right in sign). Trends between faces are barely tested. No measured case had a halogen, a precursor or a large ligand, or was on Mo or a compound.", "In all 26 whole reactions that were checked against tabulated enthalpies (of metal halides, carbonyls and RuO₄), all four methods put the way from the gaseous precursor to the film too far uphill, by a mean 1.6 to 1.9 eV a molecule (47% to 57% of the mean size). Their spread doesn't show this error, and how it's shared among the steps is unknown.", "That check is of clean faces. Among spectators only two values were checked, water's binding among O on Ru and CO's barrier to burning among O on Rh (with 0.44 of a layer, against the measured 0.5), and the mean absolute error was 0.18 eV (20% of the mean size) in rev-vdW-DF2, 0.33 (37%) in r²SCAN+rVV10, 0.18 (21%) in optB88-vdW and 0.27 (30%) in RPBE. These are too few for a pass.", "A lower arrangement may exist. A fragment that is no step's reactant has seldom had such a start.", "Of 161 random states and tops on covered faces, a search twice as long from another seed found one lower by over 0.1 eV for 29 (18%), by 1.12 eV at most, and only a higher one for 25. It found one for 1 of the 2 that had none.", "In 14 random cases with no spin in the narrower cells, VASP's r²SCAN+rVV10 gave the saddles' heights over their two ends within 0.008 eV of this program's on average (1.0% of their mean size), and 0.04 eV at worst."], "search": "The learned potential PET-MAD relaxed 56 starts, and then 32 changes to the lowest. The starts brought the free molecule down onto the layer or into a hole in it, or took its poses from the clean face, so a lower form may lie behind a barrier. Some were set aside, as a spectator broke up (3 starts). Another learned potential relaxed the lowest again. DFT relaxed 6 of the proposed structures.", "reaction": "Pt(CH3)3Cp(g) → Pt(CH3)3(Cp)*", "its_energy_eV": {"covered": {"rev-vdW-DF2": -0.51, "r²SCAN+rVV10": -0.6, "optB88-vdW": -0.72, "RPBE": 0.37, "range": "1.09 eV, 198% of their mean size (0.21 eV without RPBE)", "signs": "differ, but only by RPBE's"}, "clean": {"rev-vdW-DF2": -0.83, "r²SCAN+rVV10": -1.06, "optB88-vdW": -0.91, "RPBE": 0.12}}, "rise_from_the_clean_face_eV": {"rev-vdW-DF2": 0.32, "r²SCAN+rVV10": 0.46, "optB88-vdW": 0.19, "RPBE": 0.26, "range": "0.27 eV, 88% of their mean size (0.27 eV without RPBE)", "signs": "agree"}, "in_rev-vdW-DF2": {"bonded": "it lies clear of the slab", "bonded_on_the_clean_face": "C to 1 Si", "bonds_to_the_slab_Å": "none, and the nearest contact is 3.24 Å", "own_bonds_Å": {"Pt1–C2": 2.07, "Pt1–C6": 2.07, "Pt1–C10": 2.07, "Pt1–C14": 2.34, "Pt1–C16": 2.34, "C14–C16": 1.44, "Pt1–C18": 2.35, "C16–C18": 1.42, "Pt1–C20": 2.35, "C18–C20": 1.44, "Pt1–C22": 2.35, "C14–C22": 1.43, "C20–C22": 1.43}, "bader_charge_e": -0.01, "bader_charges_e": {"Pt1": 0.49, "C2": -0.08, "C6": -0.08, "C10": -0.07, "C14": -0.11, "C16": -0.09, "C18": -0.09, "C20": -0.1, "C22": -0.08}, "work_function_eV": {"the_layer_alone": 3.67, "with_it": 3.8}, "wavenumbers_cm-1": "22 26 29 48 56 65 79 104 121 144 153 159 216 238 247 254 269 297 537 540 548 571 572 762 767 791 809 812 824 833 836 855 857 858 879 884 991 1001 1045 1049 1106 1207 1209 1245 1248 1335 1337 1408 1408 1410 1411 1416 1425 1428 1430 2930 2933 2935 3014 3017 3018 3022 3027 3032 3111 3132 3145 3154 3160", "to_the_nearest_spectators_Å": ["H17–H(l) 2.25", "H3–H(l) 2.36", "H21–H(l) 2.40"], "structure_Å": "Pt1 0.00 0.00 5.84; C2 -1.88 0.53 5.16; H3 -1.78 0.92 4.13; H4 -2.34 1.30 5.79; H5 -2.53 -0.36 5.15; C6 0.10 1.97 6.48; H7 1.11 2.15 6.87; H8 -0.63 2.17 7.27; H9 -0.10 2.64 5.63; C10 -0.98 -0.39 7.62; H11 -1.40 -1.40 7.57; H12 -1.79 0.33 7.81; H13 -0.25 -0.34 8.45; C14 2.23 -0.71 5.82; H15 2.95 -0.38 6.57; C16 1.96 -0.06 4.56; H17 2.43 0.85 4.21; C18 0.99 -0.83 3.87; H19 0.59 -0.60 2.88; C20 0.64 -1.95 4.69; H21 -0.06 -2.75 4.43; C22 1.41 -1.87 5.88; H23 1.37 -2.57 6.72; H(l) 3.87 1.99 2.92; H(l) -0.11 1.76 2.70; H(l) -2.26 -2.69 3.50"}, "notes": ["Pt(CH3)3(Cp)* is bound differently on the clean face (C to 1 Si), so the two faces' values are of unlike states."], "run_times": ["a search for a fragment's layers with the learned potential PET-MAD (204 atoms): 10,237 s on 16 vCPUs (AMD EPYC).", "anneals by molecular dynamics, and relaxations with a learned potential, and not DFT (150 atoms): 107 s on one shared H100.", "relaxations with a learned potential, and not DFT, 2 runs (150 to 173 atoms): 2 to 3 s each on one shared H100.", "rev-vdW-DF2 relaxation of a slab in our DFT code, 10 runs (150 to 173 atoms): 152 to 1,171 s each on 16 vCPUs (AMD EPYC, Intel Xeon).", "rev-vdW-DF2 single point on a slab in our DFT code, with a search for lower electronic states, 4 runs (150 to 173 atoms): 44 to 1,898 s each on 16 vCPUs (AMD EPYC, Intel Xeon).", "a search for a fragment's poses with the learned potential PET-MAD (119 atoms): 1,479 s on 16 vCPUs (Intel Xeon).", "a search for a fragment's poses among spectators with the learned potential PET-MAD (173 atoms): 1,132 s on 16 vCPUs (Intel Xeon).", "r²SCAN+rVV10 single point on a slab in our DFT code, with a search for lower electronic states, 2 runs (150 to 173 atoms): 237 to 702 s each on 16 vCPUs (AMD EPYC, Intel Xeon).", "optB88-vdW single point on a slab in our DFT code, with a search for lower electronic states, 2 runs (150 to 173 atoms): 64 to 323 s each on 16 vCPUs (AMD EPYC, Intel Xeon).", "RPBE single point on a slab in our DFT code, with a search for lower electronic states, 2 runs (150 to 173 atoms): 46 to 51 s each on 16 vCPUs (AMD EPYC).", "rev-vdW-DF2 force constants of an adsorbate by finite differences in our DFT code, 4 runs (173 atoms): 827 to 4,049 s each on 16 vCPUs (AMD EPYC, Intel Xeon)."]}